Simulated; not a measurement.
{"formula": "Sc6CoSb2", "space_group": "P-62m", "property": "electric field gradients and quadrupole couplings", "method": {"name": "r²SCAN", "program": "dft", "known_error": "In our tests on 74 crystals, none a known magnet or with a U, 83 quadrupole couplings lay typically 10% from the measured ones, but small ones can be far off, and in four salts with nearly degenerate d orbitals Fe's Mössbauer splittings were mostly 1.6 to 3 times too large."}, "notes": ["The gradients are for atoms at rest. Vzz is the tensor's principal value of largest size. A coupling is the size of eQVzz/h, for the isotope's tabulated quadrupole moment Q (Stone, IAEA, INDC(NDS)-0833, 2021). A site's number counts its element's sites in the structure's order.", "Spin–orbit coupling is left out, which can move the gradients at and beside Sb. In our tests it moved some heavy elements' by next to nothing, and Bi's in Bi₂Se₃ by over half.", "The gradients are those of the magnetic state, whose order, uneven filling of the orbitals or slight distortion can give a site a gradient or an asymmetry that the structure's symmetry forbids. Where it makes a site's atoms differ, the largest is given. An NQR line leaves out the hyperfine field of that order, which would split it.", "The remaining notes are on the crystal's structure and ground state.", "r²SCAN puts the magnetic metals Cr, Fe and Co too low in energy beside many of their compounds, so one that has been made can seem unstable, most of all where that element is among its competing phases.", "r²SCAN can give a metal moments that are too large, or that the real one lacks, and can choose the wrong order."], "caution": "Some of these results are doubtful; see the notes after them.", "structure": {"cell": {"a": 7.665, "c": 3.878}, "sites": [["Sc", "3f", 0.3935, 0, 0], ["Sc", "3g", 0.765, 0, 0.5], ["Co", "1a", 0, 0, 0], ["Sb", "2d", "1/3", "2/3", 0.5]], "relaxed_in": "r²SCAN", "starting_structure": "a calculated one, made by putting other elements into a structure from the Materials Project or the Crystallography Open Database and relaxing it with the learned potential PET-OMat"}, "values": {"sites": {"Sc1": {"Vzz_1e21_V_per_m2": -1.94, "asymmetry": 0.56, "isotope": "45Sc", "quadrupole_coupling_size_MHz": 10.3, "highest_NQR_line_MHz": 2.13}, "Sc2": {"Vzz_1e21_V_per_m2": 1.44, "asymmetry": 0.45, "isotope": "45Sc", "quadrupole_coupling_size_MHz": 7.66, "highest_NQR_line_MHz": 1.61}, "Co": {"Vzz_1e21_V_per_m2": 2.87, "asymmetry": 0.0, "isotope": "59Co", "quadrupole_coupling_size_MHz": 29.2, "highest_NQR_line_MHz": 6.26}, "Sb": {"Vzz_1e21_V_per_m2": -1.26, "asymmetry": 0.0, "Vzz_axis": "along c", "isotope": "121Sb", "quadrupole_coupling_size_MHz": 16.5, "highest_NQR_line_MHz": 4.95}}}, "ground_state": {"method": "r²SCAN", "program": "dft", "energy_above_hull_meV_per_atom": 11, "magnetic_order": "ferromagnetic"}, "notes_on_the_results": {"notes": ["By Löwdin's projections, Sb's p orbital along the axis of Vzz holds 1.37 electrons, and the two across it 1.38 each on average. These counts move charge from anions to cations, so they compare only between sites with like neighbours, and to about 0.03 electron. In our tests an imbalance of under 0.2 electron followed the gradient poorly.", "At Sc1, Sc2 and Co, a coarser mesh of k-points may change the gradient by up to a quarter, or by 0.04 × 10²¹ V/m² where it is small."]}, "run_times": {"this_property": ["r²SCAN single point with electric field gradients, 2 runs (9 atoms, spin-polarised): 83 s (1,296 k-points) and 2.1 min (2,541 k-points) on 16 vCPUs (AMD EPYC).", "r²SCAN single point (9 atoms, 637 k-points, spin-polarised): 3.2 min on 4 vCPUs (AMD EPYC).", "Together these used 69 vCPU-minutes."]}}